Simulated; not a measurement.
{"material": "Al₀.₃₇₅Ga₀.₆₂₅As/Zn₀.₃₇₅Mg₀.₆₂₅S on Ge(110)", "family": "junctions between semiconductors of different families", "design": {"substrate": "Ge", "face": "110", "first": "Al0.375Ga0.625As", "second": "Zn0.375Mg0.625S"}, "junction": "Al₀.₃₇₅Ga₀.₆₂₅As/Zn₀.₃₇₅Mg₀.₆₂₅S on Ge(110)", "substrate": "Ge", "face": "110", "method": "VASP. Each layer is strained to the substrate's lattice and relaxed in r²SCAN+rVV10. Its band edges are HSE06's, plus the shift that spin–orbit coupling gives the valence edge in r²SCAN. A superlattice of the two, relaxed in r²SCAN, lines them up. An alloy's conduction edge is the centre of its lowest unfolded valley. Its valence edge comes from the centre of its cell's three top levels, split again by the standard three-band formula, with its parents' calculated splitting under this strain and the cell's own strength of spin–orbit coupling.", "check_against_measurements": {"summary": "Against 14 measured junctions between families, the barrier for holes missed by 0.38 eV on average and by up to 0.75. Ten have germanium or its tin alloy as one side, six of them from one laboratory, and all ten steps came out too large in size. Only two join a III–V to a II–VI, and both came out about 0.2 eV too small. The other two, with silicon and copper chloride, came out 0.6 eV too small, and silicon-rich layers were left out of these rules after that was seen. Ten were measured on (001), where the offset depends on the interface's make-up, and all were calculated on (110). Barriers for electrons missed by 0.34 on average, their changes were no better than predicting none, and the gaps weren't scored.", "properties": {"barrier for holes": {"bar": "missed, with values 0.38 eV off on average against a bar of 0.34, though its error in a change is 0.17 where predicting no change has 0.49", "least_change_taken_as_resolved": "0.65 eV"}}, "failed": {"barrier for electrons": "an error in a change of 0.34 eV, against a bar of 0.17 and 0.33 for predicting no change"}}, "limits": "The atoms are at rest and the interfaces abrupt. Each layer is taken as coherent and uniform, whether or not it could be grown so. This method's gaps are mostly too small, by up to about 0.3 eV in cubic III–V compounds, 0.5 in cubic II–VI ones and 0.9 in ZnO, so it can close a narrow gap that is really open. Real interfaces between families mix and dope each other, which is left out. Against the centre of the top levels in cells of 256 atoms, in r²SCAN without spin–orbit coupling, an alloy's valence edge was mostly within 0.04 eV, but up to 0.12 too low in alloys of very unlike anions, whose highest, partly localised level lay up to 0.18 above it. The small cell also mixes the valleys, so the conduction edge can lie 0.3 eV above the cell's lowest level, and is then uncertain by about 0.1.", "definition": "A barrier is the step in energy that a carrier meets in passing from the first layer into the second, as the mean of the superlattice's two interfaces. For electrons it is the second layer's conduction edge less the first's, and for holes the first layer's valence edge less the second's.", "barriers_eV": {"HSE06": {"electrons": -0.069, "holes": 1.916}, "HSE06 with spin–orbit coupling": {"electrons": -0.069, "holes": 2.014}}, "alignment_as_calculated": "of type II, with electrons in the second layer and holes in the first, whose edges lie 1.74 eV apart, though its smaller barrier is near enough to zero for the method's error to change the type", "first_layer": {"material": "Al0.375Ga0.625As", "cell": "one special quasirandom structure of 32 atoms", "unstrained_a_by_Vegards_law_A": 5.656, "mean_strain_in_plane_percent": -0.11, "strain_along_growth_axis_percent": 0.1, "mean_tensile_stress_in_plane_GPa": -0.2, "mean_bond_lengths_A": {"Al–As": 2.448, "Ga–As": 2.448}, "band_gap_eV": {"HSE06": 1.915, "HSE06 with spin–orbit coupling": 1.813}, "HSE06_valleys_above_conduction_edge_eV": {"Γ": [0.0], "X": [0.14, 0.14, 0.12], "Δ": [0.18, 0.18, 0.16], "L": [0.21, 0.21, 0.2, 0.2]}, "splitting_of_top_two_valence_bands_from_its_parents_under_this_strain_eV": 0.009, "small_cells_own_highest_level_above_the_valence_edge_eV": -0.001, "structure_before_relaxing": {"cell_A": [[7.99, 0.0, 0.0], [0.0, 11.3, 0.0], [0.0, 0.0, 8.004]], "symbols": ["Al", "As", "Al", "As", "Ga", "As", "Al", "As", "Al", "As", "Ga", "As", "Al", "As", "Ga", "As", "Ga", "As", "Ga", "As", "Ga", "As", "Ga", "As", "Al", "As", "Ga", "As", "Ga", "As", "Ga", "As"], "positions_A": [[0.0, 0.0, 1.0], [0.0, 1.412, 3.001], [1.998, 2.825, 3.001], [1.998, 4.238, 1.0], [0.0, 0.0, 5.002], [0.0, 1.412, 7.003], [1.998, 2.825, 7.003], [1.998, 4.238, 5.002], [0.0, 5.65, 1.0], [0.0, 7.062, 3.001], [1.998, 8.475, 3.001], [1.998, 9.888, 1.0], [0.0, 5.65, 5.002], [0.0, 7.062, 7.003], [1.998, 8.475, 7.003], [1.998, 9.888, 5.002], [3.995, 0.0, 1.0], [3.995, 1.412, 3.001], [5.993, 2.825, 3.001], [5.993, 4.238, 1.0], [3.995, 0.0, 5.002], [3.995, 1.412, 7.003], [5.993, 2.825, 7.003], [5.993, 4.238, 5.002], [3.995, 5.65, 1.0], [3.995, 7.062, 3.001], [5.993, 8.475, 3.001], [5.993, 9.888, 1.0], [3.995, 5.65, 5.002], [3.995, 7.062, 7.003], [5.993, 8.475, 7.003], [5.993, 9.888, 5.002]]}, "structure_after_relaxing": {"cell_A": [[7.99, 0.0, 0.0], [0.0, 11.3, 0.0], [0.0, 0.0, 8.007]], "symbols": ["Al", "As", "Al", "As", "Ga", "As", "Al", "As", "Al", "As", "Ga", "As", "Al", "As", "Ga", "As", "Ga", "As", "Ga", "As", "Ga", "As", "Ga", "As", "Al", "As", "Ga", "As", "Ga", "As", "Ga", "As"], "positions_A": [[-0.004, -0.001, 1.001], [0.002, 1.411, 3.002], [1.998, 2.828, 3.004], [1.997, 4.237, 1.001], [-0.003, -0.001, 5.004], [0.002, 1.411, 7.006], [1.998, 2.828, 7.004], [1.997, 4.238, 5.004], [0.001, 5.653, 1.001], [-0.001, 7.062, 3.002], [1.999, 8.477, 3.004], [1.997, 9.889, 1.001], [0.002, 5.656, 5.004], [-0.001, 7.062, 7.006], [1.999, 8.477, 7.005], [1.998, 9.889, 5.004], [3.998, -0.004, 1.001], [3.993, 1.409, 3.002], [5.991, 2.821, 3.004], [5.993, 4.238, 1.001], [3.999, -0.002, 5.004], [3.993, 1.409, 7.006], [5.991, 2.821, 7.004], [5.994, 4.239, 5.004], [3.994, 5.649, 1.001], [3.997, 7.061, 3.002], [5.991, 8.478, 3.004], [5.993, 9.885, 1.001], [3.996, 5.653, 5.004], [3.997, 7.061, 7.007], [5.991, 8.478, 7.005], [5.993, 9.886, 5.004]]}}, "second_layer": {"material": "Zn0.375Mg0.625S", "cell": "one special quasirandom structure of 32 atoms", "unstrained_a_by_Vegards_law_A": 5.544, "mean_strain_in_plane_percent": 1.91, "strain_along_growth_axis_percent": -1.53, "mean_tensile_stress_in_plane_GPa": 2.2, "mean_bond_lengths_A": {"Mg–S": 2.453, "Zn–S": 2.366}, "band_gap_eV": {"HSE06": 3.761, "HSE06 with spin–orbit coupling": 3.757}, "HSE06_valleys_above_conduction_edge_eV": {"Γ": [0.0], "X": [0.72, 0.72, 0.71], "Δ": [0.91, 0.91, 0.89], "L": [1.47, 1.47, 1.61, 1.6]}, "splitting_of_top_two_valence_bands_from_its_parents_under_this_strain_eV": 0.154, "small_cells_own_highest_level_above_the_valence_edge_eV": 0.01, "structure_before_relaxing": {"cell_A": [[7.99, 0.0, 0.0], [0.0, 11.3, 0.0], [0.0, 0.0, 7.752]], "symbols": ["Zn", "S", "Zn", "S", "Mg", "S", "Zn", "S", "Zn", "S", "Mg", "S", "Zn", "S", "Mg", "S", "Mg", "S", "Mg", "S", "Mg", "S", "Mg", "S", "Zn", "S", "Mg", "S", "Mg", "S", "Mg", "S"], "positions_A": [[0.0, 0.0, 0.969], [0.0, 1.412, 2.907], [1.998, 2.825, 2.907], [1.998, 4.238, 0.969], [0.0, 0.0, 4.845], [0.0, 1.412, 6.783], [1.998, 2.825, 6.783], [1.998, 4.238, 4.845], [0.0, 5.65, 0.969], [0.0, 7.062, 2.907], [1.998, 8.475, 2.907], [1.998, 9.888, 0.969], [0.0, 5.65, 4.845], [0.0, 7.062, 6.783], [1.998, 8.475, 6.783], [1.998, 9.888, 4.845], [3.995, 0.0, 0.969], [3.995, 1.412, 2.907], [5.993, 2.825, 2.907], [5.993, 4.238, 0.969], [3.995, 0.0, 4.845], [3.995, 1.412, 6.783], [5.993, 2.825, 6.783], [5.993, 4.238, 4.845], [3.995, 5.65, 0.969], [3.995, 7.062, 2.907], [5.993, 8.475, 2.907], [5.993, 9.888, 0.969], [3.995, 5.65, 4.845], [3.995, 7.062, 6.783], [5.993, 8.475, 6.783], [5.993, 9.888, 4.845]]}, "structure_after_relaxing": {"cell_A": [[7.99, 0.0, 0.0], [0.0, 11.3, 0.0], [0.0, 0.0, 7.721]], "symbols": ["Zn", "S", "Zn", "S", "Mg", "S", "Zn", "S", "Zn", "S", "Mg", "S", "Zn", "S", "Mg", "S", "Mg", "S", "Mg", "S", "Mg", "S", "Mg", "S", "Zn", "S", "Mg", "S", "Mg", "S", "Mg", "S"], "positions_A": [[0.03, 0.027, 0.966], [0.049, 1.456, 2.836], [1.965, 2.845, 2.87], [1.995, 4.255, 0.964], [0.029, 0.02, 4.826], [0.05, 1.456, 6.816], [1.965, 2.845, 6.78], [1.932, 4.183, 4.824], [0.021, 5.596, 0.96], [0.014, 6.949, 2.894], [1.986, 8.408, 2.884], [1.935, 9.931, 0.968], [0.026, 5.583, 4.821], [0.014, 6.949, 6.75], [1.985, 8.412, 6.773], [2.0, 9.872, 4.827], [3.965, 0.031, 0.965], [3.929, 1.525, 2.893], [6.0, 2.851, 2.868], [5.989, 4.359, 0.964], [3.966, 0.029, 4.825], [3.929, 1.525, 6.757], [6.0, 2.85, 6.782], [6.062, 4.281, 4.825], [3.974, 5.608, 0.965], [3.998, 7.017, 2.845], [6.024, 8.428, 2.879], [6.056, 9.977, 0.967], [3.987, 5.575, 4.826], [3.996, 7.017, 6.806], [6.022, 8.426, 6.778], [5.992, 9.914, 4.828]]}}, "superlattice_before_relaxing": {"cell_A": [[7.99, 0.0, 0.0], [0.0, 11.3, 0.0], [0.0, 0.0, 31.455]], "symbols": ["Al", "As", "Al", "As", "Ga", "As", "Al", "As", "Al", "As", "Ga", "As", "Al", "As", "Ga", "As", "Ga", "As", "Ga", "As", "Ga", "As", "Ga", "As", "Al", "As", "Ga", "As", "Ga", "As", "Ga", "As", "Al", "As", "Al", "As", "Ga", "As", "Al", "As", "Al", "As", "Ga", "As", "Al", "As", "Ga", "As", "Ga", "As", "Ga", "As", "Ga", "As", "Ga", "As", "Al", "As", "Ga", "As", "Ga", "As", "Ga", "As", "Zn", "S", "Zn", "S", "Mg", "S", "Zn", "S", "Zn", "S", "Mg", "S", "Zn", "S", "Mg", "S", "Mg", "S", "Mg", "S", "Mg", "S", "Mg", "S", "Zn", "S", "Mg", "S", "Mg", "S", "Mg", "S", "Zn", "S", "Zn", "S", "Mg", "S", "Zn", "S", "Zn", "S", "Mg", "S", "Zn", "S", "Mg", "S", "Mg", "S", "Mg", "S", "Mg", "S", "Mg", "S", "Zn", "S", "Mg", "S", "Mg", "S", "Mg", "S"], "positions_A": [[7.987, 11.299, 1.001], [0.002, 1.411, 3.002], [1.998, 2.828, 3.004], [1.997, 4.237, 1.001], [7.988, 11.299, 5.004], [0.002, 1.411, 7.006], [1.998, 2.828, 7.004], [1.997, 4.238, 5.004], [0.001, 5.653, 1.001], [7.989, 7.062, 3.002], [1.999, 8.477, 3.004], [1.997, 9.889, 1.001], [0.002, 5.656, 5.004], [7.989, 7.062, 7.006], [1.999, 8.477, 7.005], [1.998, 9.889, 5.004], [3.998, 11.296, 1.001], [3.993, 1.409, 3.002], [5.991, 2.821, 3.004], [5.993, 4.238, 1.001], [3.999, 11.298, 5.004], [3.993, 1.409, 7.006], [5.991, 2.821, 7.004], [5.994, 4.239, 5.004], [3.994, 5.649, 1.001], [3.997, 7.061, 3.002], [5.991, 8.478, 3.004], [5.993, 9.885, 1.001], [3.996, 5.653, 5.004], [3.997, 7.061, 7.007], [5.991, 8.478, 7.005], [5.993, 9.886, 5.004], [7.987, 11.299, 9.008], [0.002, 1.411, 11.009], [1.998, 2.828, 11.011], [1.997, 4.237, 9.008], [7.988, 11.299, 13.011], [0.002, 1.411, 15.013], [1.998, 2.828, 15.011], [1.997, 4.238, 13.011], [0.001, 5.653, 9.008], [7.989, 7.062, 11.009], [1.999, 8.477, 11.011], [1.997, 9.889, 9.008], [0.002, 5.656, 13.011], [7.989, 7.062, 15.013], [1.999, 8.477, 15.012], [1.998, 9.889, 13.011], [3.998, 11.296, 9.008], [3.993, 1.409, 11.009], [5.991, 2.821, 11.011], [5.993, 4.238, 9.008], [3.999, 11.298, 13.011], [3.993, 1.409, 15.013], [5.991, 2.821, 15.011], [5.994, 4.239, 13.011], [3.994, 5.649, 9.008], [3.997, 7.061, 11.008], [5.991, 8.478, 11.011], [5.993, 9.885, 9.008], [3.996, 5.653, 13.011], [3.997, 7.061, 15.014], [5.991, 8.478, 15.012], [5.993, 9.886, 13.011], [0.03, 0.027, 16.979], [0.049, 1.456, 18.849], [1.965, 2.845, 18.883], [1.995, 4.255, 16.978], [0.029, 0.02, 20.84], [0.05, 1.456, 22.83], [1.965, 2.845, 22.793], [1.932, 4.183, 20.838], [0.021, 5.596, 16.974], [0.014, 6.949, 18.908], [1.986, 8.408, 18.898], [1.935, 9.931, 16.982], [0.026, 5.583, 20.835], [0.014, 6.949, 22.763], [1.985, 8.412, 22.787], [2.0, 9.872, 20.841], [3.965, 0.031, 16.979], [3.929, 1.525, 18.907], [6.0, 2.851, 18.882], [5.989, 4.359, 16.977], [3.966, 0.029, 20.839], [3.929, 1.525, 22.77], [6.0, 2.85, 22.795], [6.062, 4.281, 20.838], [3.974, 5.608, 16.978], [3.998, 7.017, 18.859], [6.024, 8.428, 18.893], [6.056, 9.977, 16.98], [3.987, 5.575, 20.839], [3.996, 7.017, 22.82], [6.022, 8.426, 22.791], [5.992, 9.914, 20.842], [0.03, 0.027, 24.7], [0.049, 1.456, 26.57], [1.965, 2.845, 26.604], [1.995, 4.255, 24.698], [0.029, 0.02, 28.561], [0.05, 1.456, 30.55], [1.965, 2.845, 30.514], [1.932, 4.183, 28.559], [0.021, 5.596, 24.695], [0.014, 6.949, 26.629], [1.986, 8.408, 26.618], [1.935, 9.931, 24.703], [0.026, 5.583, 28.555], [0.014, 6.949, 30.484], [1.985, 8.412, 30.508], [2.0, 9.872, 28.561], [3.965, 0.031, 24.7], [3.929, 1.525, 26.628], [6.0, 2.851, 26.603], [5.989, 4.359, 24.698], [3.966, 0.029, 28.559], [3.929, 1.525, 30.491], [6.0, 2.85, 30.516], [6.062, 4.281, 28.559], [3.974, 5.608, 24.699], [3.998, 7.017, 26.579], [6.024, 8.428, 26.613], [6.056, 9.977, 24.701], [3.987, 5.575, 28.56], [3.996, 7.017, 30.541], [6.022, 8.426, 30.512], [5.992, 9.914, 28.562]]}, "superlattice_after_relaxing": {"cell_A": [[7.99, 0.0, 0.0], [0.0, 11.3, 0.0], [0.0, 0.0, 31.455]], "symbols": ["Al", "As", "Al", "As", "Ga", "As", "Al", "As", "Al", "As", "Ga", "As", "Al", "As", "Ga", "As", "Ga", "As", "Ga", "As", "Ga", "As", "Ga", "As", "Al", "As", "Ga", "As", "Ga", "As", "Ga", "As", "Al", "As", "Al", "As", "Ga", "As", "Al", "As", "Al", "As", "Ga", "As", "Al", "As", "Ga", "As", "Ga", "As", "Ga", "As", "Ga", "As", "Ga", "As", "Al", "As", "Ga", "As", "Ga", "As", "Ga", "As", "Zn", "S", "Zn", "S", "Mg", "S", "Zn", "S", "Zn", "S", "Mg", "S", "Zn", "S", "Mg", "S", "Mg", "S", "Mg", "S", "Mg", "S", "Mg", "S", "Zn", "S", "Mg", "S", "Mg", "S", "Mg", "S", "Zn", "S", "Zn", "S", "Mg", "S", "Zn", "S", "Zn", "S", "Mg", "S", "Zn", "S", "Mg", "S", "Mg", "S", "Mg", "S", "Mg", "S", "Mg", "S", "Zn", "S", "Mg", "S", "Mg", "S", "Mg", "S"], "positions_A": [[8.002, 11.401, 1.054], [-0.001, 1.562, 3.013], [1.994, 2.975, 3.024], [1.997, 4.312, 0.985], [7.986, 11.44, 5.012], [0.002, 1.555, 7.015], [1.996, 2.975, 7.022], [1.996, 4.387, 5.022], [-0.004, 5.701, 1.012], [7.993, 7.201, 2.964], [1.995, 8.633, 3.04], [1.985, 9.986, 1.023], [0.001, 5.806, 4.987], [7.99, 7.2, 7.004], [1.998, 8.616, 7.035], [1.996, 10.028, 5.043], [3.985, 11.361, 1.094], [3.994, 1.563, 3.021], [5.992, 2.981, 3.051], [5.988, 4.341, 1.038], [3.999, 11.436, 5.015], [3.992, 1.556, 7.012], [5.991, 2.966, 7.031], [5.996, 4.388, 5.044], [3.994, 5.708, 1.044], [3.989, 7.208, 2.988], [5.993, 8.635, 3.007], [6.006, 10.006, 0.988], [3.998, 5.802, 5.0], [3.995, 7.2, 7.014], [5.991, 8.616, 7.027], [5.994, 10.019, 5.027], [7.987, 11.444, 9.015], [0.003, 1.549, 11.018], [1.999, 2.969, 11.045], [1.996, 4.375, 9.036], [7.991, 11.455, 13.031], [0.014, 1.519, 15.049], [2.006, 2.938, 15.036], [1.995, 4.38, 13.055], [0.002, 5.794, 9.009], [7.99, 7.208, 11.009], [2.001, 8.622, 11.03], [1.995, 10.032, 9.031], [0.008, 5.803, 13.007], [7.994, 7.122, 15.054], [1.986, 8.532, 14.963], [2.0, 10.033, 13.036], [3.997, 11.438, 9.008], [3.992, 1.546, 11.008], [5.99, 2.958, 11.026], [5.994, 4.381, 9.031], [3.997, 11.467, 13.027], [3.99, 1.54, 15.032], [5.993, 2.902, 14.942], [6.001, 4.392, 13.013], [3.993, 5.786, 9.013], [3.996, 7.203, 11.011], [5.99, 8.623, 11.035], [5.994, 10.029, 9.029], [3.995, 5.802, 13.015], [3.993, 7.144, 15.055], [6.006, 8.533, 14.983], [5.992, 10.031, 13.046], [0.017, -0.031, 16.91], [0.057, 1.321, 18.86], [1.972, 2.703, 18.881], [2.0, 4.195, 16.996], [0.03, -0.132, 20.828], [0.055, 1.307, 22.817], [1.971, 2.699, 22.777], [1.932, 4.046, 20.832], [0.003, 5.584, 16.94], [0.008, 6.819, 18.949], [1.977, 8.264, 18.844], [1.932, 9.832, 16.945], [0.016, 5.437, 20.846], [0.006, 6.816, 22.768], [1.977, 8.278, 22.753], [2.004, 9.73, 20.797], [3.99, -0.097, 16.995], [3.944, 1.396, 18.926], [6.02, 2.717, 18.816], [5.995, 4.252, 16.9], [3.969, -0.11, 20.843], [3.941, 1.379, 22.778], [6.016, 2.707, 22.76], [6.052, 4.133, 20.797], [3.999, 5.592, 16.919], [3.997, 6.89, 18.885], [6.022, 8.272, 18.87], [6.067, 9.843, 16.968], [3.979, 5.438, 20.842], [3.991, 6.884, 22.816], [6.014, 8.291, 22.758], [5.991, 9.775, 20.808], [0.027, -0.118, 24.691], [0.055, 1.304, 26.571], [1.971, 2.699, 26.584], [1.994, 4.113, 24.683], [0.029, -0.142, 28.552], [0.064, 1.338, 30.542], [1.991, 2.783, 30.555], [1.93, 4.037, 28.528], [0.016, 5.456, 24.692], [0.003, 6.808, 26.629], [1.976, 8.265, 26.575], [1.938, 9.789, 24.673], [0.018, 5.415, 28.538], [-0.001, 6.868, 30.449], [1.988, 8.34, 30.508], [1.999, 9.726, 28.517], [3.965, -0.108, 24.709], [3.937, 1.376, 26.651], [6.013, 2.699, 26.582], [5.988, 4.205, 24.677], [3.96, -0.123, 28.588], [3.922, 1.365, 30.541], [5.992, 2.711, 30.53], [6.05, 4.123, 28.546], [3.974, 5.47, 24.691], [3.99, 6.874, 26.581], [6.013, 8.282, 26.57], [6.049, 9.833, 24.671], [3.973, 5.415, 28.543], [3.995, 6.912, 30.514], [6.0, 8.353, 30.472], [5.987, 9.783, 28.499]]}, "run_times": ["r²SCAN+rVV10 relaxation of a strained layer in VASP, 2 runs (32 atoms): 756 to 1,764 s each on 16 vCPUs (AMD EPYC).", "r²SCAN and HSE06 levels of a strained layer in VASP, 2 runs (32 atoms): 938 to 1,485 s each on 16 vCPUs (AMD EPYC, Intel Xeon).", "r²SCAN levels of a strained layer, without and with spin–orbit coupling, in VASP, 2 runs (32 atoms): 354 to 504 s each on 16 vCPUs (AMD EPYC, Intel Xeon).", "r²SCAN relaxation of the superlattice in VASP (128 atoms): 2,235 s on 60 vCPUs (Intel Xeon)."]}